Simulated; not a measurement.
{"formula": "NaCa3Sb2H", "space_group": "Immm", "property": "relaxed structure and formation energy", "method": {"name": "r²SCAN+rVV10", "program": "dft"}, "notes": ["A learned potential took the relaxation's first steps, and DFT finished it. No distortion of lower symmetry was looked for, except any that an order of spins or orbitals brings, so the crystal may be unstable against one.", "The values with spin–orbit coupling rest on a further run, with no atom moved. All the others leave it out.", "The hull is built from a list of measured and predicted phases of these elements, in the same method. Most of those were relaxed by a learned potential and then loosely by DFT, which in a few left the potential's cell as it was.", "A label such as Ca1 counts that element's sites, in the structure's order.", "The formation energy is relative to bcc Na, fcc Ca, rhombohedral Sb and H₂ molecules.", "Our list of phases has no other structure of this formula, so none was compared.", "The gap in r²SCAN+rVV10 is typically 20 to 30% too narrow, by our tests."], "values": {"formation_energy_eV_per_atom": -1.036, "energy_above_hull_meV_per_atom": 3, "cohesive_energy_eV_per_atom": 3.28, "band_gap_eV": 1.26, "gap_is_direct": false, "least_direct_gap_eV": 1.55, "density_g_per_cm3": 3.65, "volume_Å3_per_atom": 25.21, "magnetic_order": "none", "formation_energy_with_spin_orbit_eV_per_atom": -1.036, "band_gap_with_spin_orbit_eV": 1.18, "least_direct_gap_with_spin_orbit_eV": 1.47, "dimensions_of_bonding": 3, "is_polar": false, "nearest_neighbours_Å": {"Na–H": 2.26, "Ca–H": 2.34, "Ca–Sb": 3.16}, "neighbours": {"Na": "2 H at 2.26 Å (180° apart), 4 Ca at 3.25 Å and 4 Sb at 3.26 Å", "Ca1": "2 H at 2.34 Å (180° apart) and 4 Sb at 3.21 Å", "Ca2": "1 H at 2.90 Å and 5 Sb (1 at 3.16 and 4 at 3.31 Å)", "Sb": "7 Ca (1 at 3.16, 2 at 3.21 and 4 at 3.31 Å) and 2 Na at 3.26 Å", "H": "2 Na at 2.26 Å and 4 Ca (2 at 2.34 and 2 at 2.90 Å) [HNa₂Ca₄ octahedron, uneven bonds]"}, "shortest_distances_of_other_pairs_Å": {"Ca–Ca": 3.73}, "lowest_mixture_of_other_formulas": [{"formula": "Ca5Sb3H", "space_group": "Pnma", "share_of_atoms": 0.714, "formation_energy_eV_per_atom": -1.213, "structure_is_from": "our own calculations"}, {"formula": "Na3Sb", "space_group": "P6_3/mmc", "share_of_atoms": 0.191, "formation_energy_eV_per_atom": -0.56, "structure_is_from": "the Materials Project"}, {"formula": "CaH2", "space_group": "Pnma", "share_of_atoms": 0.095, "formation_energy_eV_per_atom": -0.697, "structure_is_from": "the Materials Project"}], "energy_above_that_mixture_meV_per_atom": 3}, "structure": {"cell": {"a": 4.527, "b": 4.672, "c": 16.687}, "sites": [["Na", "2a", 0, 0, 0], ["Ca", "2c", 0.5, 0.5, 0], ["Ca", "4j", 0.5, 0, 0.174], ["Sb", "4j", 0.5, 0, 0.3636], ["H", "2b", 0, 0.5, 0.5]], "relaxed_in": "r²SCAN+rVV10", "before_relaxation": {"source": "a calculated one from the Alexandria database", "space_group": "Immm", "cell": {"a": 4.559, "b": 4.717, "c": 16.801}, "sites": [["Na", "2a", 0, 0, 0], ["Ca", "2c", 0.5, 0.5, 0], ["Ca", "4j", 0.5, 0, 0.1738], ["Sb", "4j", 0.5, 0, 0.3633], ["H", "2b", 0, 0.5, 0.5]]}}, "notes_on_the_results": {"notes": ["The relaxed crystal is itself among the listed phases, one from Alexandria.", "No moments survive from a start with parallel spins.", "The band gap is indirect, from Γ to the zone-boundary point k = (0.5, 0.5, 0). The least direct gap lies at the zone-boundary point k = (0, 0, 1). Here k is in the reciprocal axes of the conventional cell."], "on_the_method": {"known_error": "On compounds with a large volume per atom in our tests, it missed measured formation enthalpies by 0.06 eV per atom and volumes by 1.7% on average. Its competing phases and elements may have used any of our builds. Put on one zero, their energies agreed within 0.13 meV per atom in nine of ten, but about one magnetic run in fifty ended in another state."}}, "run_times": {"relaxation_and_ground_state": ["The learned potential PET-MAD, first guess at the structure, which DFT may not use (7 atoms): 10 s on 4 vCPUs (Intel Xeon).", "r²SCAN+rVV10 single point, 3 runs (7 atoms): from 7 s (36 k-points) to 14 s (64 k-points, spin-polarised) on 4 vCPUs (Intel Xeon), summing to 31 s.", "r²SCAN+rVV10 relaxation (7 atoms, 64 k-points, 4 steps): 13 s on 4 vCPUs (Intel Xeon).", "r²SCAN+rVV10 single point with band energies, 2 runs (7 atoms, 64 k-points): 6 s (bands at 23 k-points) and 20 s (bands at 74 k-points) on 4 vCPUs (Intel Xeon).", "r²SCAN+rVV10+SOC single point with band energies (7 atoms, 36 k-points, bands at 10 k-points): 11 s on 4 vCPUs (Intel Xeon).", "Together these used 6.1 vCPU-minutes."]}}